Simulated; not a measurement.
{"formula": "CrP2O8", "space_group": "C2/c", "property": "Bader charges", "method": {"name": "r²SCAN, with Bader's analysis of the density", "program": "our DFT code", "known_error": "In our tests on over 100 crystals, our DFT code's and VASP's mean charges of an element differed by 0.01 e in the median, and by about 0.3 e at most, in perchlorates, where our DFT code's match a calculation with all the electrons."}, "notes": ["Sites are numbered by element in the order of the structure's list, and are given only where an element's atoms differ by 0.05 e or more.", "A Bader charge is not an oxidation state: in a salt it's usually smaller, and in an alloy it also counts how the atoms share the space.", "Our own script averages the atoms' charges, and gives any maximum of the density on a bond between two like atoms of a non-metal or metalloid to those atoms.", "The remaining notes are on the crystal's structure and ground state.", "r²SCAN can choose the wrong magnetic order, or give one to a crystal that really has none."], "caution": "The crystal's structure or ground state is in some doubt; see the notes after the results.", "structure": {"cell": {"a": 8.979, "b": 4.853, "c": 13.502, "beta": 106.74}, "sites": [["Cr", "4a", 0, 0, 0], ["P", "8f", 0.1267, 0.4645, 0.3896], ["O", "8f", 0.0302, 0.2052, 0.39], ["O", "8f", 0.0868, 0.3114, 0.9551], ["O", "8f", 0.0854, 0.4318, 0.7707], ["O", "8f", 0.2028, 0.0998, 0.5876]], "relaxed_in": "r²SCAN", "starting_structure": "a calculated one from the Alexandria database"}, "values": {"mean_charges_e": {"Cr": 2.21, "P": 3.88, "O": -1.25}, "charges_of_unlike_sites_e": {"O1": -1.36, "O2": -1.41, "O3": -0.79, "O4": -1.43}, "mean_basin_volumes_Å3": {"Cr": 6.7, "P": 2.8, "O": 15.0}}, "ground_state": {"method": "r²SCAN", "program": "our DFT code", "energy_above_hull_meV_per_atom": 139, "magnetic_order": "ferromagnetic", "kind_of_order_is_decided_in_this_method": false}, "notes_on_the_results": {"notes": ["The basins leave out 6% of the cell, where the density is under 0.001 electrons per bohr³.", "The remaining notes are on the crystal's structure and ground state.", "The magnetic order is undecided, since the lowest states are too close to rank with confidence.", "Without a U, the gap in r²SCAN of a compound with moments on an open d shell can be several times too narrow."]}, "run_times": {"this_property": ["Our DFT code, r²SCAN single point with Bader charges (22 atoms, 160 k-points, spin-polarised): 42 s on 16 vCPUs (AMD EPYC)."]}}